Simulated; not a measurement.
{"formula": "NiC2N4H2", "space_group": "Pnnm", "property": "lattice thermal conductivity", "of": {"temperature_K": 600}, "method": {"name": "the phonons' Boltzmann equation with three-phonon, four-phonon and isotope scattering but none by spins, and wave-like tunnelling between branches, on forces from r²SCAN", "program": "The DFT code, phono3py 4.13 and FourPhonon 1.3, with our own scripts for the force constants", "known_error": "In our tests near 300 K, some in PBEsol, crystals that were too anharmonic for this method or had imaginary modes came out at 0.3 to 4 times the measured value."}, "notes": ["The forces are those of the ferromagnetic state that was calculated, at 0 K. Heat that the spins carry is left out, and so is their scattering of phonons. That scattering would lower the lattice's part, above all where the spins are disordered. In our test at 300 K, MnF₂, MnO and MnTe, and NiO and Fe₂O₃ with a U, came out at 0.7 to 1.4 times their measured conductivities, but Cr₂O₃ at 3.4 times.", "An element's sites are numbered in the order in which the structure lists them.", "Wavevectors q are in the reciprocal axes of the conventional cell.", "The remaining notes are on the crystal's structure and ground state.", "r²SCAN can choose the wrong magnetic order, or give one to a crystal that really has none."], "caution": "Some of these results are doubtful; see the notes after them.", "values": {"conductivity_W_per_m_K": null}, "structure": {"cell": {"a": 6.504, "b": 8.609, "c": 3.238}, "sites": [["Ni", "2a", 0, 0, 0], ["C", "4g", 0.174, 0.3418, 0], ["N", "4g", 0.0847, 0.224, 0], ["N", "4g", 0.2844, 0.4675, 0], ["H", "4g", 0.1971, 0.5656, 0]], "relaxed_in": "r²SCAN", "starting_structure": "a measured one from the Crystallography Open Database"}, "ground_state": {"method": "r²SCAN", "program": "dft", "energy_above_hull_meV_per_atom": 148, "magnetic_order": "ferromagnetic"}, "notes_on_the_results": {"notes": ["The conductivity isn't settled, since the calculation gives its phonons a mean width of 19.0% of their frequencies, counting none as over 100%, which is too wide for the method, whose limit is 8%. That width may be the method's error, since the crystal has stiff bonds, with phonons up to 3471 cm⁻¹, and where such bonds swing, as in a molecular ion, this method can overstate four-phonon scattering. Without four-phonon scattering, whose calculated rates are unsure once they are so high, the mean width would be 3.0%. The fitted force constants give no imaginary phonon.", "The solution itself came to 2.96 W/(m K), as a mean over directions. That and the figures below may be far off, and count as no values. In our tests, crystals that were too anharmonic mostly came out at 0.4 to 0.9 times their measured conductivities, but CuI at 4 times. The force constants were fitted to the forces in 78 randomly displaced supercells, with Born charges found by perturbation theory with PBEsol+U, on the crystal as relaxed in that, with a U of 6.2 eV on Ni.", "By direction, the solution came to 2.13 W/(m K) along a, 3.66 along b and 3.08 along c.", "The heat capacity is 3.06 MJ/(m³ K). In displacements as large as classical thermal motion's, the cubic forces are 23% of the harmonic ones. The strongest bonds set that figure, which says little of a loosely held atom. Over all the modes, most of which carry little heat, the phonons' widths are on average 19.0% of their frequencies, and would be 3.0% without four-phonon scattering. Four-phonon collisions make 49% of the scattering of those that carry the heat.", "Half of the heat is carried by phonons below 73 cm⁻¹, and nine tenths below 179, in a spectrum that reaches 3471 and whose widest gap runs from 2301 to 3458. Half is carried by free paths of over 5.5 nm, in modes that hold 1.6% of the heat capacity. Half is carried by phonons that are faster than 3.6 km/s, and half by those that live longer than 1.4 ps. These medians follow whichever modes still carry the heat, so more scattering can raise them.", "By frequency, in steps of 25 cm⁻¹ from zero, the shares of the heat are 4, 27, 20, 15, 11, 8, 4, 3, 2 and 1%, with 4% above 250. By branch, counted from the lowest at each wavevector, the first 6 carry 21, 27, 21, 10, 6 and 4%, and the other 48 together 11%.", "These are the 8 modes with the largest shares of the heat on this mesh of 455 wavevectors, each with its number of equivalent wavevectors, its frequency, speed and lifetime, and their joint share: branch 2 at q = (1/7, 1/5, 1/13), ×8, 48 cm⁻¹, 4.8 km/s, 4.7 ps, 3.1%; branch 3 at q = (0, 0, 1/13), ×2, 44 cm⁻¹, 5.5 km/s, 7.5 ps, 2.2%; branch 2 at q = (1/7, 0, 0), ×2, 33 cm⁻¹, 4.4 km/s, 12 ps, 2.0%; branch 1 at q = (1/7, 0, 1/13), ×4, 34 cm⁻¹, 3.9 km/s, 7.7 ps, 1.9%; branch 2 at q = (0, 0, 1/13), ×2, 19 cm⁻¹, 2.5 km/s, 29 ps, 1.9%; branch 3 at q = (1/7, 0, 1/13), ×4, 46 cm⁻¹, 5.1 km/s, 4.3 ps, 1.9%; branch 3 at q = (0, 1/5, 1/13), ×4, 51 cm⁻¹, 4.6 km/s, 4.9 ps, 1.7%; branch 2 at q = (1/7, 1/5, 0), ×4, 25 cm⁻¹, 2.9 km/s, 13 ps, 1.7%. The modes nearest Γ also stand for the longer waves that the mesh misses, so their shares, and those of the lowest frequencies, depend on the mesh. The four-phonon rates are sampled at random, so the lifetime and share of a mode that is scattered mostly that way can be far off.", "It would be 90% higher without four-phonon scattering, the same with one isotope of each element, and the same by relaxation times, which treat every collision as resisting the flow. Tunnelling between modes gives 33% of it, or 0.99 W/(m K), which is left out of the shares of the heat above. Our own correction for the longest sound waves, which phono3py's mesh samples poorly, gives 7% of the conductivity. In grains of 100 nm, whose walls scatter every phonon, it is 2.74 W/(m K), or 93% as much. That includes 0.99 W/(m K) of tunnelling, which was calculated again with the walls' scattering added to the modes' widths. Of the heat in those grains, tunnelling aside, half is carried below 82 cm⁻¹ and nine tenths below 186, and the lowest three branches carry 65%. With tunnelling, the conductivity within such a grain is 1.96 W/(m K) along a, 3.49 along b and 2.76 along c. Tunnelling isn't calculated again for the mean values without four-phonon scattering and with one isotope of each element, but is held at 0.99 W/(m K).", "By the fitted force constants, the lowest optical mode at Γ is 62 cm⁻¹, moving the atoms mostly along c, with 58% of its kinetic energy on Ni and 40% on N (24% on N2 and 16% on N1); and the lowest mode of the waves that double the cell, at q = (1/2, 0, 0), is 37 cm⁻¹, moving the atoms mostly along c, with 48% of its kinetic energy on Ni, 40% on N (21% on N2 and 18% on N1) and 11% on C. Under 40 cm⁻¹ the fit can be off by tens of cm⁻¹, and can hide a weak instability. A mode can be low because its atoms are heavy, so these shares needn't show which atom is held most loosely.", "At 600 K its phonons are strongly damped. Heat then also shifts their frequencies, which is left out, and can change the value by a third or more. The widths and the four-phonon share may be too high, and the conductivity too low, since the crystal has stiff bonds, with phonons up to 3471 cm⁻¹, and where such bonds swing, as in a molecular ion, this method can overstate four-phonon scattering. Hydrogen's zero-point motion is large, and its effect on the force constants is left out. In our test, r²SCAN gave LiH 1.5 times its measured conductivity, and NaH 3 times a pressed pellet's.", "A separate calculation of its harmonic spectrum, by frozen waves, found no imaginary mode at its own wavevectors.", "The remaining notes are on the crystal's structure and ground state.", "Without a U, the gap in r²SCAN of a compound with moments on an open d shell can be several times too narrow."]}, "run_times": {"this_property": ["Drawing of randomly displaced supercells: 3 s on 4 vCPUs (AMD EPYC).", "r²SCAN single point, 82 runs (spin-polarised): from 7 s (72 atoms, 4 k-points) to 30 s (90 atoms, 12 k-points) on 16 vCPUs, summing to 18 min.", "PBEsol+U single point, 2 runs (18 atoms, spin-polarised): 6 s (60 k-points) and 10 s (192 k-points) on 4 vCPUs (AMD EPYC).", "PBEsol+U relaxation (18 atoms, 60 k-points, spin-polarised, 9 steps): 11 s on 16 vCPUs (AMD EPYC).", "PBEsol+U single point with band energies (18 atoms, 192 k-points, bands at 97 k-points, spin-polarised): 13 s on 16 vCPUs (AMD EPYC).", "PBEsol+U single point with band energies, 2 runs (18 atoms, 192 k-points, spin-polarised): 15 s (bands at 10 k-points) and 17 s (bands at 14 k-points) on 4 vCPUs (AMD EPYC).", "PBEsol+U DFPT permittivity and Born charges with their ground state (18 atoms, 84 k-points, further k-points of its own for the field's response, spin-polarised): 25 s on 16 vCPUs (AMD EPYC).", "phono3py and FourPhonon, phonon Boltzmann transport with three-phonon scattering and randomly sampled four-phonon processes, after a fit of force constants to given forces (18 atoms, 455 three-phonon q-points): 2.8 min on 16 vCPUs (Intel Xeon).", "Together these used 5.9 vCPU-hours."]}}